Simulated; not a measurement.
{"formula": "CrPd6Ag", "space_group": "P4/mmm", "property": "relaxed structure and formation energy", "method": {"name": "r²SCAN", "program": "dft", "known_error": "On magnetic metals in our tests, it missed measured formation enthalpies by 0.08 eV per atom and volumes by 2% on average. Its competing phases and elements may have used any of our builds. Put on one zero, their energies agreed within 0.13 meV per atom in nine of ten, but about one magnetic run in fifty ended in another state."}, "notes": ["A learned potential took the relaxation's first steps, and DFT finished it. No distortion of lower symmetry was looked for, except any that an order of spins or orbitals brings, so the crystal may be unstable against one.", "The hull is built from a list of measured and predicted phases of these elements, in the same method. Most of those were relaxed by a learned potential and then loosely by DFT, which in a few left the potential's cell as it was.", "In our tests the cohesive energies of 22 transition metals missed by 0.4 eV per atom on average, and a compound carries its elements' errors in proportion.", "The states at the Fermi level are averaged over about 0.1 eV.", "A label such as Pd1 counts that element's sites, in the structure's order.", "The formation energy is relative to antiferromagnetic bcc Cr, fcc Pd (ferromagnetic in r²SCAN, unlike the real metal; the moments lower that metal by about 10 meV per Pd atom) and fcc Ag.", "Our list of phases has no other structure of this formula, so none was compared.", "r²SCAN puts the magnetic metals Cr, Fe and Co too low in energy beside many of their compounds, so one that has been made can seem unstable, most of all where that element is among its competing phases. In our tests, the formation energies of CoSb, Co₂P, Zr₂Co, HfCo₂, FeGe, FeSi and Cr₃Si lay about 0.1 to 0.2 eV per atom above measured ones, but those of Pt's alloys with Cr or Fe (CrPt₃, FePt, FePt₃ and Fe₃Pt) lay about as far below.", "r²SCAN can give a metal moments that are too large, or that the real one lacks, and can choose the wrong order."], "structure": {"cell": {"a": 3.927, "c": 7.821}, "sites": [["Cr", "1a", 0, 0, 0], ["Pd", "1c", 0.5, 0.5, 0], ["Pd", "1d", 0.5, 0.5, 0.5], ["Pd", "4i", 0, 0.5, 0.2417], ["Ag", "1b", 0, 0, 0.5]], "relaxed_in": "r²SCAN", "before_relaxation": {"source": "a calculated one from the Alexandria database", "space_group": "P4/mmm", "cell": {"a": 3.951, "c": 7.902}, "sites": [["Cr", "1a", 0, 0, 0], ["Pd", "1c", 0.5, 0.5, 0], ["Pd", "1d", 0.5, 0.5, 0.5], ["Pd", "4i", 0, 0.5, 0.2398], ["Ag", "1b", 0, 0, 0.5]]}}, "values": {"formation_energy_eV_per_atom": -0.097, "energy_above_hull_meV_per_atom": 5, "cohesive_energy_eV_per_atom": 3.97, "band_gap_eV": 0.0, "states_at_fermi_level_per_eV_per_atom": 1.2, "unenhanced_sommerfeld_coefficient_mJ_per_K2_per_mol_of_atoms": 2.83, "density_g_per_cm3": 10.99, "volume_Å3_per_atom": 15.08, "magnetic_order": "antiferromagnetic", "kind_of_order_is_decided_in_this_method": true, "net_moment_μB_per_formula_unit": 0.0, "dimensions_of_bonding": 3, "is_polar": false, "nearest_neighbours_Å": {"Cr–Pd": 2.73, "Pd–Pd": 2.73, "Pd–Ag": 2.78}, "neighbours": {"Cr": "12 Pd (8 at 2.73 and 4 at 2.78 Å) [cuboctahedron]", "Pd1": "8 Pd at 2.73 Å and 4 Cr at 2.78 Å [cuboctahedron]", "Pd2": "4 Ag at 2.78 Å and 8 Pd at 2.82 Å [cuboctahedron]", "Pd3": "2 Cr at 2.73 Å, 8 Pd (2 at 2.73, 4 at 2.78 and 2 at 2.82 Å) and 2 Ag at 2.82 Å [cuboctahedron]", "Ag": "12 Pd (4 at 2.78 and 8 at 2.82 Å) [cuboctahedron]"}, "shortest_distances_of_other_pairs_Å": {"Cr–Ag": 3.91, "Cr–Cr": 3.93, "Ag–Ag": 3.93}, "lowest_mixture_of_other_formulas": [{"formula": "CrPd8", "space_group": "I4/mmm", "share_of_atoms": 0.45, "formation_energy_eV_per_atom": -0.078, "structure_is_from": "OQMD"}, {"formula": "CrPd3", "space_group": "Pm-3m", "share_of_atoms": 0.3, "formation_energy_eV_per_atom": -0.161, "structure_is_from": "the Materials Project"}, {"formula": "PdAg", "space_group": "R-3m", "share_of_atoms": 0.25, "formation_energy_eV_per_atom": -0.076, "structure_is_from": "the Materials Project"}], "energy_above_that_mixture_meV_per_atom": 5}, "run_times": {"relaxation_and_ground_state": ["The learned potential PET-OMat, first guess at the structure, which DFT may not use (8 atoms): 10 s on 4 vCPUs (Intel Xeon).", "r²SCAN single point, 9 runs (spin-polarised): from 10 s (8 atoms, 384 k-points, light settings) to 38 s (16 atoms, 192 k-points, light settings) on 4 vCPUs (AMD EPYC), summing to 3.1 min.", "r²SCAN single point, 3 runs (16 atoms, spin-polarised): from 16 s (250 k-points, light settings) to 26 s (392 k-points) on 16 vCPUs (AMD EPYC), summing to 59 s.", "r²SCAN relaxation (8 atoms, 294 k-points, spin-polarised, 5 steps): 14 s on 16 vCPUs (AMD EPYC).", "r²SCAN single point with band energies (16 atoms, 392 k-points, bands at 99 k-points, spin-polarised): 40 s on 16 vCPUs (AMD EPYC).", "Together these used 43 vCPU-minutes."]}}